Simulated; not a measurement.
{"formula": "LiMoP2O7", "space_group": "P2_1", "property": "magnetic ordering temperature, exchange couplings and magnons", "method": {"name": "r²SCAN+U (U = 2.7 eV on Mo) fit to collinear orders' energies, with a classical Monte Carlo", "program": "The DFT code and UppASD 6.0.2", "known_error": "On oxides and fluorides with a U it was mostly too low, and came within a quarter of the measured ordering temperature for 7 of 9 in our first test but only 1 of 11 in a second, where it gave 0.1 to 2 times the measured one, and it was far too high for a ferromagnetic iodide."}, "notes": ["These values belong to the calculated collinear order, which may well not be the real one, and another order would have others.", "The couplings are from the energies of collinear orders, with the relaxed crystal held. 17 runs were made, in cells of up to 44 atoms. The k-meshes have 20 to 40 points.", "The model leaves out anisotropy, which can hold a collinear order against a small gain.", "The Curie–Weiss temperature is much rougher than an ordering temperature, and can have the wrong sign where couplings compete.", "A coupling's neighbours are the number of such pairs that an atom of its first site has, on average.", "With the same couplings, quantum spins S would have mean-field and Curie–Weiss temperatures (S + 1)/S times as large as these classical ones.", "With a U the couplings and magnons may still be too strong. Classical spins order too low, which can hide that in the temperature.", "The remaining notes are on the crystal's structure and ground state.", "The gap in r²SCAN+U may be too narrow, but a U on Mo or W can also open a gap in a crystal that is really a metal.", "r²SCAN+U can choose the wrong magnetic order, or give one to a crystal that really has none."], "caution": "Some of these results are doubtful; see the notes after them.", "values": {"curie_temperature_K": null, "mean_field_temperature_K": null, "curie_weiss_temperature_K": 4.0, "model_keeps_the_order": false, "magnon_bandwidth_meV": null, "mean_spins_with_what_they_induce_μB": {"Mo": 3.0}, "chief_couplings": [{"pair": "Mo–Mo", "distance_Å": 4.91, "neighbours": 2, "J_meV": 0.26}, {"pair": "Mo–Mo", "distance_Å": 5.29, "neighbours": 2, "J_meV": -0.07}, {"pair": "Mo–Mo", "distance_Å": 5.82, "neighbours": 2, "J_meV": -0.45}, {"pair": "Mo–Mo", "distance_Å": 6.48, "neighbours": 2, "J_meV": 0.36}, {"pair": "Mo–Mo", "distance_Å": 6.52, "neighbours": 2, "J_meV": 0.41}, {"pair": "Mo–Mo", "distance_Å": 7.18, "neighbours": 2, "J_meV": 0.02}]}, "structure": {"cell": {"a": 4.908, "b": 8.441, "c": 7.082, "beta": 109.04}, "sites": [["Li", "2a", 0.1858, 0, 0.1679], ["Mo", "2a", 0.2105, 0.6446, 0.225], ["P", "2a", 0.2074, 0.9315, 0.5795], ["P", "2a", 0.406, 0.3229, 0.034], ["O", "2a", 0.0582, 0.4617, 0.3636], ["O", "2a", 0.1388, 0.8487, 0.379], ["O", "2a", 0.2099, 0.1784, 0.9943], ["O", "2a", 0.237, 0.4773, 0.0093], ["O", "2a", 0.3808, 0.0811, 0.5831], ["O", "2a", 0.391, 0.826, 0.0883], ["O", "2a", 0.4054, 0.8046, 0.7361]], "relaxed_in": "r²SCAN+U (U = 2.7 eV on Mo)", "starting_structure": "a measured one from the Crystallography Open Database"}, "ground_state": {"method": "r²SCAN+U", "program": "dft", "energy_above_hull_meV_per_atom": 0, "magnetic_order": "ferromagnetic", "kind_of_order_is_decided_in_this_method": false}, "notes_on_the_results": {"notes": ["They are fitted to E = −Σ J e·e over pairs of unit vectors, so a positive J favours parallel spins. There are 7 couplings, out to 7.2 Å, which take in those of longer bonds. Of the couplings, 1 is too small to tell from none, and taken as none. The fit misses the energies by 0.00 meV per spin, where those energies span 2.6 meV per spin. One of the orders lies 0.52 meV per spin below the calculated order.", "All of one atom's couplings add up to: Mo +1.04 meV.", "Cooled in UppASD, the model ends in another collinear order, 0.52 meV per spin below this order. That gain is 50.0% of the cooled state's energy. In that state the Mo–Mo pairs at 4.91 Å that are parallel in this order have a mean cosine of −1.00, and the Mo–Mo pairs at 5.82 Å that are parallel in this order have a mean cosine of −1.00.", "In a classical Monte Carlo (UppASD) the cooled state orders at 5.2 K, against 8.1 K in mean field. Since that state isn't the collinear order that was calculated, neither of its temperatures is given as a value.", "The remaining notes are on the crystal's structure and ground state.", "The magnetic order is undecided, since the lowest states are too close to rank with confidence.", "The gap depends on the order: in r²SCAN+U and on the same k-points, another state, with opposed spins and no net moment, has a gap that is 0.19 eV wider."]}, "run_times": {"this_property": ["r²SCAN+U single point, 16 runs (spin-polarised): from 15 s (22 atoms, 40 k-points) to 37 s (44 atoms, 24 k-points) on 16 vCPUs (AMD EPYC), summing to 6.3 min.", "r²SCAN+U single point (22 atoms, 40 k-points, spin-polarised): 33 s on 4 vCPUs (AMD EPYC).", "UppASD, classical Heisenberg Monte Carlo temperature scan with the model's ground state (2 spins and 12 couplings per cell, supercells of some thousands of spins): 18 s on 16 vCPUs (Intel Xeon).", "Together these used 1.8 vCPU-hours."]}}